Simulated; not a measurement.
{"formula": "Ba4As2I", "space_group": "R-3m", "property": "orbital make-up of the electronic states", "method": {"name": "r²SCAN+rVV10, with Löwdin's projections of the states", "program": "our DFT code", "known_error": "In our tests on 61 crystals, our DFT code and VASP agreed within 0.05 eV on a centre and 1 point on a share nine times in ten, but another choice of orbitals often changes a share by 10 to 60% of itself, and typically moves a centre by 0.1 eV, or by 0.3 for an early metal's d and 0.7 for a metal's p."}, "notes": ["Our DFT code projects the states on free atoms' orbitals, made orthogonal by Löwdin's method, and our own script averages over energy, so counts and shares are approximate.", "The values leave out spin–orbit coupling."], "caution": "The crystal's structure or ground state is in some doubt; see the notes after the results.", "structure": {"cell": {"a": 4.773, "c": 49.198}, "sites": [["Ba", "6c", 0, 0, 0.1193], ["Ba", "6c", 0, 0, 0.2837], ["As", "6c", 0, 0, 0.4177], ["I", "3a", 0, 0, 0]], "relaxed_in": "r²SCAN+rVV10", "starting_structure": "a calculated one from the Alexandria database"}, "values": {"filled_shells": null, "shares_at_the_fermi_level_percent": null}, "ground_state": {"method": "r²SCAN+rVV10", "program": "our DFT code", "energy_above_hull_meV_per_atom": 41, "magnetic_order": "ferromagnetic", "kind_of_order_is_decided_in_this_method": false}, "notes_on_the_results": {"notes": ["A run for this analysis departs from the ground state's: a moment differs by 0.35 μB. So one of the two isn't converged, or they are in different states. For that reason its figures, which follow, don't count as the crystal's values. Filled states per atom, of the shells that this analysis covers, with their centre, and in brackets their mean energies around the 10% and the 90% mark: Ba 5p, 6.0 electrons at −14.29 eV (−14.56 to −14.08); As 4s, 1.8 electrons at −9.67 eV (−10.92 to −9.62); As 4p, 5.0 electrons at −1.75 eV (−2.40 to −1.47); I 5p, 5.7 electrons at −4.93 eV (−5.33 to −4.52). Energies are from the Fermi level, and states are counted down to −17 eV. A shell may have gaps between its marks, and a little weight in a distant band can pull either one far out.", "A run for this analysis departs from the ground state's: a moment differs by 0.35 μB. So one of the two isn't converged, or they are in different states. For that reason its figures, which follow, don't count as the crystal's values. States at the Fermi level, per eV and per atom of each element: Ba 5d 0.219, As 4s 0.004, As 4p 0.079 and I 5p 0.003. So the states there are 52% Ba 5d, 9% As 4p and 38% in other orbitals. The d shell of Ba is wide enough to take in part of its neighbours' states, so its share can be too high. All the states, of both spins, per eV and atom: 0.239 at the Fermi level. Below it they average 0.216 over 0.3 eV and 0.275 over 1.5 eV, and above it 0.289 and 0.634. Within 1.5 eV of the Fermi level, and averaged over about 0.1 eV, that density is highest (3.42) at the lower end of that range. Unaveraged, it is under 0.002, as in a gap or a very light band, from about −1.38 to −0.93 eV.", "The remaining notes are on the crystal's structure and ground state.", "The magnetic order is undecided, since no order with opposed spins was tried. DFT often gives a metal weak moments that the real one lacks, so this one's may not be real."]}, "run_times": {"this_property": ["Our DFT code, r²SCAN+rVV10 single point with density of states, 4 runs (7 atoms, 16×16×16 k-mesh for the density of states, spin-polarised): from 2.8 min to 4.3 min (both of those: 9×9×9 k-mesh) on 16 vCPUs (Intel Xeon), summing to 14 min.", "Of these, the runs added for the analysis of the shells (methods run: r²SCAN+rVV10) used 2.1 vCPU-hours.", "Of these, the runs added for the analysis of the Fermi level (methods run: r²SCAN+rVV10) used 1.7 vCPU-hours.", "A calculation may also rest on runs that weren't added for it."]}}